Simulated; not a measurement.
{"formula": "La3Pd2Al4", "space_group": "C2/m", "property": "optical response and colour of a metal", "method": {"name": "r²SCAN", "program": "dft", "known_error": "In our tests on 21 metals, its reflectance near 633 nm missed the measured one by 4 percentage points in the median, but by 19 to 28 in copper, TiN and AuAl₂, and in an earlier test by 38 in VN."}, "notes": ["The spectrum is that of independent particles, without local fields or spin–orbit coupling. The free electrons' damping isn't calculated, but taken as 0.1 eV. The transitions between bands are smeared by 0.1 eV, and their lifetimes, which would smooth peaks and dips, are left out.", "A reflectance is a flat surface's at normal incidence, and the colour is that of its mirror reflection in daylight. They and ε are means over polarisations. The film is free-standing and has that mean ε, and the sunlight is AM1.5G. The sphere is far smaller than the wavelength, and a value for a range is a mean over photon energy.", "r²SCAN misplaces the f levels of La, so the transitions from or to them are unreliable.", "The lowest plasmon is taken as the first energy at which ε₁ rises through zero with an ε₂ under 2, or under 5 if that zero is sharp. The strongest peak of energy loss can lie far higher. Over 8 eV ε₁ often grazes zero, so the plasmon can be many eV wide, and another zero could have counted. Its energy hasn't been tested against measurement."], "caution": "The crystal's structure or ground state is in some doubt; see the notes after the results.", "structure": {"cell": {"a": 11.141, "b": 4.58, "c": 8.532, "beta": 102.32}, "sites": [["La", "2a", 0, 0, 0], ["La", "4i", 0.3951, 0, 0.2986], ["Pd", "4i", 0.3085, 0, 0.6358], ["Al", "4i", 0.1136, 0, 0.4172], ["Al", "4i", 0.2783, 0, 0.9196]], "relaxed_in": "r²SCAN", "starting_structure": "a calculated one from the Alexandria database"}, "values": {"unscreened_plasma_energy_of_free_electrons_eV": 2.93, "least_unscreened_plasma_energy_over_polarisations_eV": 2.68, "polarisation_of_plasmon_and_onset": "in the direction in which the crystal conducts best", "lowest_plasmon_eV": 12.28, "interband_onset_eV": null, "reflectance_percent": {"450 nm": 56, "550 nm": 56, "633 nm": 58, "650 nm": 59}, "permittivity_at_633_nm": {"ε1": -5.4, "ε2": 17}, "interband_ε2": {"0.5 eV": 71, "0.75 eV": 52, "1 eV": 41, "1.25 eV": 32, "1.5 eV": 26, "2 eV": 17, "3 eV": 8.2, "5 eV": 7.0}, "plasmonic_quality_−ε1/ε2_at_633_nm": 0.32, "colour_CIELAB": {"L*": 80, "a*": 1, "b*": 1, "C*": 1}, "sunlight_absorbed_by_an_opaque_piece_percent": 39, "daylight_through_a_10_nm_film_percent": 28, "width_of_hyperbolic_range_eV": 0.0, "absorption_of_a_small_sphere_in_water_um2_per_um3": {"400 to 700 nm": 22, "700 to 1350 nm": 5.1}, "mean_interband_ε2_from_800_to_2500_nm": 42}, "ground_state": {"method": "r²SCAN", "program": "dft", "energy_above_hull_meV_per_atom": 91, "magnetic_order": "none"}, "notes_on_the_results": {"notes": ["The free electrons' plasma energy is 2.93 eV (3.1 along b, 3.0 at 20° from a and 2.7 at 32° from c). The plasmon is given for light polarised in the direction in which the crystal conducts best. That polarisation's ε₁ first rises through zero at 3.55 eV, but with an ε₂ of 7.8 that is too damped to count as a plasmon. The lowest zero that is sharp, or has little loss, is the plasmon at 12.28 eV.", "For light polarised in the direction in which the crystal conducts best, the ε₂ of the transitions between bands is already over 1 at 0.3 eV, the lowest energy that is looked at, so no onset is given. A clear window, in which it stays under 1 just above the plasmon, is looked for only where the plasmon lies under 5 eV.", "At 633 nm, depending on the polarisation, the reflectance runs from 52 to 61%, a contrast of 9 points.", "The absorption of a small sphere of it in water has no strong, clear peak between 0.5 and 5 eV, but rises to 74 μm² per μm³ by 5 eV. The sphere's plasmon needs ε₁ near −3.5 and a small ε₂.", "From 3.42 eV to 4.13 eV, ε₁ is negative for one polarisation and positive for another, and that is the widest of several such stretches. But to count as hyperbolic it has to be larger in size than ε₂ in both, and no such range is 0.05 eV wide. Within that stretch it comes nearest at 3.92 eV, where ε is −1.7 + 7.2i at 4° from c and 1.5 + 8.1i nearly perpendicular to the bc plane.", "The remaining notes are on the crystal's structure and ground state.", "Started from a learned potential's guess instead, DFT relaxes the crystal into another form, with space group C2/m and 23.96 Å³ per atom, which is 26 meV per atom lower.", "Another structure of this formula, one from Alexandria in space group C2/m too but with its atoms arranged differently, lies 41 meV per atom below the crystal."]}, "run_times": {"this_property": ["r²SCAN single point with independent-particle optics (9 atoms, 300 k-points, 148 bands, k·p interpolation between the k-points): 2.0 min on 4 vCPUs (AMD EPYC)."]}}